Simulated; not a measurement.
{"formula": "SrPdPtSn", "space_group": "R3m", "property": "orbital make-up of the electronic states", "method": {"name": "r²SCAN, with Löwdin's projections of the states", "program": "our DFT code", "known_error": "In our tests on 61 crystals, our DFT code and VASP agreed within 0.05 eV on a centre and 1 point on a share nine times in ten, but another choice of orbitals often changes a share by 10 to 60% of itself, and typically moves a centre by 0.1 eV, or by 0.3 for an early metal's d and 0.7 for a metal's p."}, "notes": ["Our DFT code projects the states on free atoms' orbitals, made orthogonal by Löwdin's method, and our own script averages over energy, so counts and shares are approximate.", "A shell's centre is the mean energy of the middle 80% of its filled states, over all its element's atoms, and its marks are the means around their 10% and 90% points. Its count includes its share of the bonds, so a formally empty shell has one too.", "Energies are from the Fermi level, and states are counted down to −12 eV, or −17 for Sn 5s and Sn 5p. A shell may have gaps between its marks, so its centre is a mean and needn't be a level. Weight in a distant band can pull a mark far out, and the centre too.", "Densities of states are of both spins, and are converged to about 5%, except beside narrow peaks and in dips. Those at the Fermi level are averaged over about 0.1 eV, so beside a steep edge they take in its tail.", "The rest of the states lies in shells that aren't named, such as most elements' outer s, or in no orbital, as between the atoms. Most metals' empty p shells aren't projected on, so their neighbours' counts and shares take in part of that weight.", "The empty d shell of Sr is projected on for the shares, and not for the counts.", "The d shell of Sr is wide enough to take in part of the neighbours' states, so its weight at the Fermi level can be too high.", "These states are calculated without spin–orbit coupling, which would split Pt 5d and Sn 5p."], "structure": {"cell": {"a": 4.593, "c": 15.766}, "sites": [["Sr", "3a", 0, 0, 0], ["Pd", "3a", 0, 0, 0.1975], ["Pt", "3a", 0, 0, 0.8009], ["Sn", "3a", 0, 0, 0.4959]], "relaxed_in": "r²SCAN", "starting_structure": "a calculated one from the Alexandria database"}, "values": {"filled_shells": {"Pd 4d": {"electrons_per_atom": 9.5, "centre_eV": -2.98, "lower_mark_eV": -4.7, "upper_mark_eV": -1.8}, "Pt 5d": {"electrons_per_atom": 9.2, "centre_eV": -3.14, "lower_mark_eV": -4.8, "upper_mark_eV": -1.7}, "Sn 5s": {"electrons_per_atom": 1.5, "centre_eV": -8.01, "lower_mark_eV": -9.3, "upper_mark_eV": -2.4}, "Sn 5p": {"electrons_per_atom": 3.1, "centre_eV": -3.17, "lower_mark_eV": -5.6, "upper_mark_eV": -0.4}}, "states_at_the_fermi_level_per_eV_per_atom": 0.46, "mean_states_per_eV_per_atom_in_ranges_from_the_fermi_level": {"−1.5 to 0 eV": 0.41, "−0.3 to 0 eV": 0.46, "0 to 0.3 eV": 0.46, "0 to 1.5 eV": 0.41}, "shares_at_the_fermi_level_percent": {"Sn 5p": 36, "Pt 5d": 16, "Sr 4d": 15, "Pd 4d": 13, "Sn 5s": 2, "the rest": 18}, "states_at_the_fermi_level_per_eV_per_atom_of_its_element": {"Sr 4d": 0.28, "Pd 4d": 0.24, "Pt 5d": 0.29, "Sn 5s": 0.037, "Sn 5p": 0.65}}, "ground_state": {"method": "r²SCAN", "program": "our DFT code", "energy_above_hull_meV_per_atom": 42, "magnetic_order": "none"}, "notes_on_the_results": {"notes": ["Within 1.5 eV of the Fermi level the density of states, per eV and atom and averaged over about 0.1 eV, is highest (0.58) at the upper end of that range. Within 1.5 eV of the Fermi level it is lowest (0.31) at +1.05 eV."]}, "run_times": {"this_property": ["Our DFT code, r²SCAN single point with density of states, 2 runs (4 atoms, 9×9×9 k-mesh, 17×17×17 k-mesh for the density of states): 52 to 61 s each on 4 vCPUs (AMD EPYC).", "Of these, the runs added for the analysis of the shells (methods run: r²SCAN) used 4.1 vCPU-minutes.", "Of these, the runs added for the analysis of the Fermi level (methods run: r²SCAN) used 3.5 vCPU-minutes.", "A calculation may also rest on runs that weren't added for it."]}}